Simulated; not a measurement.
{"formula": "PbSe", "space_group": "Fm-3m", "property": "a dopant's or impurity's charge states, levels and formation energy", "of": {"defect": "interstitial Na"}, "series": ["Guests between the atoms in PbSe (Fm-3m)", "Na between the atoms in different crystals"], "results": {"r²SCAN+rVV10": {"method": {"name": "r²SCAN+rVV10 supercell at one k-point, searched from several starting structures in PBEsol, corrected for its size, and set against HSE06's band edges, with the energies of the states that are stable or nearly so from a larger supercell of 128 atoms at four k-points", "program": "VASP 6.6.1 for the supercells and the alignment of the band edges, and our DFT code for the host's permittivities, gap in HSE06 and competing phases, with our own scripts for the search, the relaxations and the size correction", "known_error": "As it's run here, against 10 measured levels of interstitials (all in Si or Ge), this method was 0.08 eV off on average, or 7% of the gap (18% at worst), where guessing mid-gap is 27% off. Any that it didn't find in the gap (2) count as at its edge. That passed our mark. For impurities of all sorts it missed our pass mark in Ge, since it lacked over a fifth of the levels and it often mistook the change from one guest to another: 29 levels were 24% of the gap off on average, and mostly too high. The tests of the method as it's run here weren't blind: the calculation, and our rules for which values count, were refined after results on those cases had been seen, though nothing was fitted to them. Formation energies were checked only for 8 interstitial 3d metals in Si, and were 0.43 eV (16%) from measured ones on average, and mostly too low.", "formation_energies": "They are VASP's, all raised by 0.01 eV, which is our DFT code's difference from it on single points at a charge of +1, each with its own elements. That is because VASP's PAW files here are lighter."}, "values": {"host_band_gap_in_HSE06_eV": 0.72, "stable_charges": [1, 0], "transition_levels": [{"charges": "+1/0", "rests_on": "a hydrogen-like model with r²SCAN's band mass", "above_valence_band_eV": 0.72, "below_conduction_band_eV": 0.0, "kind": "shallow donor"}], "formation_energy_with_fermi_level_at_valence_band_top_eV": {"+1": 0.55, "0": 1.27}, "formation_energy_with_fermi_level_in_mid_gap_eV": 0.91, "growth_for_these_energies": {"favours_the_defect": "most", "chemical_potentials_from_elements_at_0_K_eV": {"Na": -1.21}, "in_equilibrium_with": ["elemental Pb", "solid Na₂Se from the Materials Project"]}}, "bader_charges": {"method": "Bader's partition of r²SCAN+rVV10's density in our DFT code, on VASP's structures and spins, in units of e. They are usually much smaller than formal charges.", "by_the_cell's_charge": {"+1": {"guest": 0.81, "nearest_neighbours": [{"element": "Pb", "count": 4, "mean_charge": 0.88, "in_the_perfect_crystal": 0.96}, {"element": "Se", "count": 4, "mean_charge": -1.01, "in_the_perfect_crystal": -0.96}]}}}, "second_code": {"method": "Our DFT code repeated the stable states in r²SCAN+rVV10 as single points on VASP's structures and spins, with its own PAW files and its own energies of the elements. It then searched each for a lower electronic state, with the spin free and the atoms held. The structures, the band edges, any change in a larger supercell and any hydrogen-like estimate are taken from the first calculation, so those aren't checked.", "formation_energy_from_the_elements_in_mid_gap": {"VASP_eV": -0.32, "dft_eV": -0.3, "difference_as_percent": 4.4}, "search_by_charge": {"+1": "It found no state more than 0.05 eV lower."}}}, "HSE06": {"method": {"name": "HSE06 supercell at one k-point, with the atoms relaxed from where r²SCAN+rVV10 left them after a search in PBEsol, and corrected for its size, with r²SCAN+rVV10's changes of energy in a larger supercell of 128 atoms at four k-points", "program": "Our DFT code, after the semilocal runs in VASP 6.6.1, with our own scripts for the search, the relaxations and the size correction", "known_error": "As it's run here, against 9 measured levels of interstitials (all in Si or Ge), this method was 0.13 eV off on average, or 12% of the gap (28% at worst), where guessing mid-gap is 26% off. Any that it didn't find in the gap (2) count as at its edge. That missed our pass mark, since it lacked over a fifth of the levels. It gave no value for 1 more. For impurities of all sorts it missed our pass mark in Ge, since it lacked over a fifth of the levels and it often mistook the change from one guest to another: 30 levels were 24% of the gap off on average, and mostly too high. The tests of the method as it's run here weren't blind: the calculation, and our rules for which values count, were refined after results on those cases had been seen, though nothing was fitted to them."}, "values": {"host_band_gap_eV": 0.72, "stable_charges": [1, 0], "transition_levels": [{"charges": "+1/0", "rests_on": "a hydrogen-like model with r²SCAN's band mass", "above_valence_band_eV": 0.72, "below_conduction_band_eV": 0.0, "kind": "shallow donor"}]}}, "DD-RSH-CAM": {"method": {"name": "DD-RSH-CAM supercell at one k-point, with the atoms relaxed from where r²SCAN+rVV10 left them after a search in PBEsol, and corrected for its size, with r²SCAN+rVV10's changes of energy in a larger supercell of 128 atoms at four k-points", "program": "Our DFT code, after the semilocal runs in VASP 6.6.1, with our own scripts for the search, the relaxations and the size correction", "known_error": "As it's run here, against 9 measured levels of interstitials (all in Si or Ge), this method was 0.23 eV off on average, or 20% of the gap (54% at worst), and mostly too high, where guessing mid-gap is 26% off. Any that it didn't find in the gap (2) count as at its edge. That missed our pass mark, since it lacked over a fifth of the levels. It gave no value for 1 more. For impurities of all sorts it missed our pass mark in Ge, since it lacked over a fifth of the levels and it often mistook the change from one guest to another: 30 levels were 23% of the gap off on average, and mostly too high. The tests of the method as it's run here weren't blind: the calculation, and our rules for which values count, were refined after results on those cases had been seen, though nothing was fitted to them."}, "values": {"host_band_gap_eV": 0.54, "stable_charges": [1, 0], "transition_levels": [{"charges": "+1/0", "rests_on": "a hydrogen-like model with r²SCAN's band mass", "above_valence_band_eV": 0.54, "below_conduction_band_eV": 0.0, "kind": "shallow donor"}]}}}, "agreement": "The functionals r²SCAN+rVV10, HSE06 and DD-RSH-CAM agree that this defect can turn positive (a donor level), and that it is stable at a charge of +1 and 0. A level counts here however deep it is, and needn't dope the crystal. The one level that can be compared is (+1/0): r²SCAN+rVV10, HSE06 and DD-RSH-CAM make it shallow by the same hydrogen-like model, and differ by under 1% of the gap. These results aren't independent: the hybrids start from r²SCAN+rVV10's structures and spins, or from each other's, and try no other charge, and r²SCAN+rVV10 takes HSE06's band edges.", "formation_energy_from_the_elements_in_mid_gap": {"about": "The guest comes from its element at 0 K, and any atom that it replaces returns to its own, so no compound limits their chemical potentials. The Fermi level is in the middle of HSE06's gap, and each method has its own lowest charge there. The elements have r²SCAN's structures and magnetic orders in each method, but for weak moments and moves worth under 0.05 eV, and any change that r²SCAN found in a larger supercell is added in each. Unless it's noted otherwise, the r²SCAN and rev-vdW-DF2 values are VASP's, shifted by our DFT code's difference from it on single points in r²SCAN. The HSE06 value comes from the same code and supercells as its levels, with no dispersion forces. The rev-vdW-DF2 value comes from single points in VASP on r²SCAN's structures and spins, at each charge within 0.5 eV of the lowest in r²SCAN. HSE06's and rev-vdW-DF2's formation energies haven't been checked against measurements.", "r²SCAN+rVV10": {"program": "VASP, shifted towards our DFT code", "charge": 1, "energy_eV": -0.3}, "HSE06": {"program": "our DFT code", "charge": 1, "energy_eV": -0.12, "by_charge_with_fermi_level_at_valence_band_top_eV": {"+1": -0.48}}, "rev-vdW-DF2": {"program": "VASP, shifted towards our DFT code", "charge": 1, "energy_eV": 0.02}, "agreement": {"on_the_sign": "too near zero to tell", "spread_eV": 0.32, "spread_as_percent_of_the_mean_size": 218}}, "explaining_quantities": {"about": "These are for the first supercell, and the charges that came out stable, except those whose energy is only an estimate. Each functional relaxes from the last one's structure, and stops once it's predicted to gain under 8 meV more (16 in r²SCAN, after its first step), so distances may be a few hundredths of an Å off its own minimum, or still the last one's. One k-point can split bonds that should be equal, by as much as 6% for a soft centre in a narrow gap, and so a splitting of that size doesn't show a real distortion. A guest's move off its site may be false too. Orbitals are Kohn–Sham ones at the supercell's one k-point, which misses the band edges, and count from that functional's own valence-band top with no correction for the cell's charge, so they aren't transition levels. The nearest atoms needn't all be bonded.", "host_band_edges_on_r²SCAN+rVV10's_structure_with_the_mean_potentials_aligned": {"r²SCAN+rVV10": {"valence_band_top_eV": 0.0, "conduction_band_bottom_eV": 0.57}, "HSE06": {"valence_band_top_eV": -0.12, "conduction_band_bottom_eV": 0.6}}, "host_static_permittivity_in_r²SCAN_principal_values": [215.4, 215.4, 215.4], "r²SCAN+rVV10": {"moments_and_shares": "within VASP's atomic spheres", "by_charge": {"+1": {"nearest_atoms_Å": {"Se": [2.75, 2.75, 2.75, 2.76], "Pb": [2.99, 3.0, 3.0, 3.0]}, "largest_move_of_a_host_atom_Å": 0.35, "the_cell's_moment_μB": 0, "highest_filled_orbital": {"eV": -0.34, "percent_on_the_guest": 0}, "lowest_empty_orbital": {"eV": 0.88, "percent_on_the_guest": 1}}}}, "HSE06": {"moments_and_shares": "Hirshfeld's and Voronoi's, in our DFT code", "by_charge": {"+1": {"nearest_atoms_Å": {"Se": [2.77, 2.77, 2.77, 2.78], "Pb": [3.01, 3.02, 3.02, 3.02]}, "largest_move_of_a_host_atom_Å": 0.37, "the_cell's_moment_μB": 0, "highest_filled_orbital": {"eV": -0.4, "percent_on_the_guest": 0}, "lowest_empty_orbital": {"eV": 1.05, "percent_on_the_guest": 2}}}}, "DD-RSH-CAM": {"moments_and_shares": "Hirshfeld's and Voronoi's, in our DFT code", "by_charge": {"+1": {"nearest_atoms_Å": {"Se": [2.76, 2.76, 2.76, 2.77], "Pb": [3.0, 3.01, 3.01, 3.01]}, "largest_move_of_a_host_atom_Å": 0.36, "the_cell's_moment_μB": 0, "highest_filled_orbital": {"eV": -0.42, "percent_on_the_guest": 0}, "lowest_empty_orbital": {"eV": 0.87, "percent_on_the_guest": 2}}}}}, "structure": {"host": {"relaxed_in": "r²SCAN+rVV10", "relaxed_by": "our DFT code", "cell": {"a": 6.141}, "sites": [["Pb", "4a", 0, 0, 0], ["Se", "4b", 0.5, 0.5, 0.5]], "starting_structure": "a measured one from the Crystallography Open Database"}, "defect_in_r²SCAN+rVV10": {"supercell_vectors_Å": [[9.211, 0.0, -9.211], [0.0, 9.211, -9.211], [9.211, 9.211, 0.0]], "the_16_nearest_atoms_from_the_guest_by_charge_Å": {"+1": [["Se", 1.6, 1.58, -1.58], ["Se", -1.58, 1.59, 1.6], ["Se", -1.58, -1.6, -1.58], ["Se", 1.59, -1.6, 1.59], ["Pb", -1.73, 1.71, -1.73], ["Pb", 1.74, 1.7, 1.74], ["Pb", 1.75, -1.74, -1.71], ["Pb", -1.71, -1.74, 1.75], ["Pb", 1.56, 1.54, -4.56], ["Pb", -4.56, 1.54, 1.56], ["Pb", -4.57, -1.57, -1.53], ["Pb", -1.54, -1.57, -4.57], ["Pb", -1.54, 4.57, 1.55], ["Pb", 1.55, 4.57, -1.54], ["Pb", 4.58, 1.54, -1.55], ["Pb", -1.55, 1.54, 4.58]]}}}, "notes": {"on all the methods": ["Charges from +1 to −1 were calculated, in a supercell of 54 atoms whose images lie 13.0 Å apart. There, at one mean-value k-point, away from Γ, VASP relaxed 21 defect structures with PBEsol, and then, with r²SCAN+rVV10, the best at each charge that the defect held. A relaxation stops, often at its first step in the second functional, once it is predicted to gain under 4 meV more in the first or 8 meV in the second (16 after its first step), and that gain is counted. One that runs out of steps may have up to 50 meV left. The size correction (after Kumagai and Oba) uses a static permittivity of over 200. Of the structures in PBEsol, 16 began from random places, at a charge of +1. An earlier best structure at each such charge was also relaxed further in PBEsol, towards a tolerance of 0.2 meV. Where PBEsol left other forms near the best there, the lowest few were relaxed in r²SCAN+rVV10 too. That stage found no clearly lower state that is counted.", "Only its likeliest places and some random ones were calculated, so a lower one may have been missed.", "A guest that takes a host atom's site, and leaves that atom between the others, can count as this defect too, but the search often misses such forms. The values aren't compared with those of the two as separate defects, which may cost less.", "Only the nearest neighbours are listed, so longer bonds may be left out.", "Every value leaves out spin–orbit coupling, which in r²SCAN+rVV10 narrows the host's gap by 0.54 eV (95%).", "The host was relaxed with its symmetry kept. On a coarser k-mesh that both codes took, VASP's gap with the supercell's PAW files differs from our DFT code's in HSE06 by +0.020 eV (+2.7%), and in DD-RSH-CAM by +0.061 eV (+11.4%). The conduction-band bottom is set by our DFT code's gap, so depths below it from VASP's cells would change by as much against VASP's own.", "DD-RSH-CAM's share of exact exchange comes from the electronic permittivity in r²SCAN, and wasn't made self-consistent. Fitted to the screening in the random-phase approximation on r²SCAN's bands, its inverse range is 1.19 Å⁻¹.", "Spin–orbit coupling closes the host's gap in r²SCAN, or nearly does, and may invert its bands, so that gap's change may understate how far the edges move.", "The search can still miss a lower structure. In 91 settled defects of a random sample, twelve further random starting structures at each charge that they held lowered the least energy at some Fermi level by over 0.1 eV in 11, in r²SCAN's first supercell. The median of those falls was 0.4 eV (17% of the gap), and the largest 1.9 eV. Counting unstable charges too, 27 of 424 states fell by over 0.1 eV. This record's search had one more round than was tested there, and how often that still misses a structure wasn't measured.", "To scale any error here, 0.1 eV is 14% of this crystal's gap in HSE06. The tests and other runs of ours that the methods' notes cite mostly used earlier builds of the programs."], "on r²SCAN+rVV10": ["Aligned by the mean electrostatic potential, HSE06's valence-band top lies 0.12 eV below r²SCAN+rVV10's, and its conduction-band bottom 0.03 eV above r²SCAN+rVV10's, whose gap is 0.57 eV with the supercell's settings. Unless it is said below, a deep level stays put while those edges move, so its depth changes by that edge's shift.", "With r²SCAN+rVV10, VASP also relaxed the states that are stable or nearly so in a larger supercell, of 128 atoms whose images lie 17.4 Å apart, and corrected them likewise. That changed their energies by −0.03 eV at +1. In that cell they and the perfect crystal were last relaxed with four k-points in place of one, which by itself changed their energies by up to 0.01 eV. The results include those changes, while the structures are the first cell's. Any other charge takes the change of the nearest one that was repeated. Counting from the valence-band top, the first cell alone gave (+1/0) shallow, under 0.01 eV from the conduction-band bottom by a hydrogen-like model.", "The level (+1/0) is shallow: no deeper state of its electron was found by a search that began in PBEsol, and a hydrogen-like model with a calculated band mass of 0.17 free-electron masses binds it by under 0.01 eV.", "At a charge of +1, it has 4 Se at 2.75 Å and 4 Pb at 3.00 Å.", "From its element at 0 K, whatever else that would form, it costs 1.21 eV less.", "The chemical potentials rest on energies at 0 K in r²SCAN+rVV10, by our DFT code, of the elements, the host and any competing phases, each relaxed within its symmetry and searched for lower magnetic states in small cells. Those phases were picked from lists of known and predicted crystals by earlier calculations and learned potentials' estimates, so one may have been missed. Unmeasured cells that seem to be only the host with a little of the guest weren't counted."], "on HSE06": ["Our DFT code then relaxed the perfect cell and two of the defect's structures in HSE06, on the same lattice but without dispersion forces. The perfect cell's atoms hardly moved. The valence-band top is the perfect cell's highest level, moved by HSE06's step from its k-point to the true top, and the gap of 0.7 eV is HSE06's by our DFT code.", "At each structure's end our DFT code searched for a lower electronic state, with the net spin free. The atoms were held in that search, so it can miss a state that is lower only once they have moved. For the states that count it found none more than 0.03 eV lower.", "With r²SCAN+rVV10, VASP also relaxed the states that are stable or nearly so in a larger supercell, of 128 atoms whose images lie 17.4 Å apart, and corrected them likewise. That changed their energies by −0.03 eV at +1. In that cell they and the perfect crystal were last relaxed with four k-points in place of one, which by itself changed their energies by up to 0.01 eV. HSE06 wasn't run in that cell, and its energies at those charges are given the same changes. Any other charge takes the change of the nearest one that was repeated.", "As the Fermi level rises through the gap, the defect's charge goes from +1 to 0. (+1/0) is shallow: no deeper state of its electron was found, and a hydrogen-like model with a calculated band mass of 0.17 free-electron masses binds it by under 0.01 eV. No negative state was found to be stable in the gap.", "Counting from the valence-band top, the study from r²SCAN+rVV10's energies, in the same gap, has (+1/0) shallow, under 0.01 eV from the conduction-band bottom by a hydrogen-like model.", "At a charge of +1, it has 4 Se at 2.77 Å and 4 Pb at 3.02 Å.", "In HSE06 some of the charge is in a band at a charge of 0, so that state is left out.", "The defect's own relaxation in HSE06 gained 0.01 eV at +1.", "These further numbers aren't settled. A state at a charge of 0 isn't counted, since some of the charge is in a band. If it is counted, then by HSE06's own states, at +1 and 0, (+1/0) lies 0.21 eV inside the conduction band. The energy of so spread an electron depends on the cell. At its one k-point, the perfect crystal's lowest empty level lies 0.36 eV above the conduction-band bottom, and the electron gains up to 0.08 eV by exchange with itself.", "A shallow level's depth isn't the hybrid's own, since the model takes the mass and permittivity that the study in r²SCAN used."], "on DD-RSH-CAM": ["Our DFT code then relaxed the perfect cell and two of the defect's structures in DD-RSH-CAM, on the same lattice but without dispersion forces. The perfect cell's atoms hardly moved. The valence-band top is the perfect cell's highest level, moved by DD-RSH-CAM's step from its k-point to the true top, and the gap of 0.5 eV is DD-RSH-CAM's by our DFT code. DD-RSH-CAM's share of exact exchange falls from 100% at short range to 6% at long range, which is the inverse of the crystal's electronic permittivity, and is half way between at 0.4 Å.", "At each structure's end our DFT code searched for a lower electronic state, with the net spin free. The atoms were held in that search, so it can miss a state that is lower only once they have moved. For the states that count it found none more than 0.03 eV lower.", "With r²SCAN+rVV10, VASP also relaxed the states that are stable or nearly so in a larger supercell, of 128 atoms whose images lie 17.4 Å apart, and corrected them likewise. That changed their energies by −0.03 eV at +1. In that cell they and the perfect crystal were last relaxed with four k-points in place of one, which by itself changed their energies by up to 0.01 eV. DD-RSH-CAM wasn't run in that cell, and its energies at those charges are given the same changes. Any other charge takes the change of the nearest one that was repeated.", "As the Fermi level rises through the gap, the defect's charge goes from +1 to 0. (+1/0) is shallow: no deeper state of its electron was found, and a hydrogen-like model with a calculated band mass of 0.17 free-electron masses binds it by under 0.01 eV. No negative state was found to be stable in the gap.", "Counting from the valence-band top, the study from r²SCAN+rVV10's energies, in HSE06's gap of 0.7 eV, has (+1/0) shallow, under 0.01 eV from the conduction-band bottom by a hydrogen-like model.", "At a charge of +1, it has 4 Se at 2.76 Å and 4 Pb at 3.01 Å.", "In DD-RSH-CAM some of the charge is in a band at a charge of 0, so that state is left out.", "The defect's own relaxation in DD-RSH-CAM gained 0.01 eV at +1.", "These further numbers aren't settled. A state at a charge of 0 isn't counted, since some of the charge is in a band. If it is counted, then by DD-RSH-CAM's own states, at +1 and 0, (+1/0) lies 0.21 eV inside the conduction band. The energy of so spread an electron depends on the cell. At its one k-point, the perfect crystal's lowest empty level lies 0.36 eV above the conduction-band bottom, and the electron gains up to 0.10 eV by exchange with itself.", "A shallow level's depth isn't the hybrid's own, since the model takes the mass and permittivity that the study in r²SCAN used."]}, "run_times": ["HSE06 single point, with a search for lower states, in our DFT code (54 atoms): 208 s on 8 vCPUs (AMD EPYC).", "HSE06 relaxation, with a search for lower states, in our DFT code, 3 runs (54 to 55 atoms): 107 to 604 s each on 8 vCPUs (AMD EPYC, Intel Xeon).", "HSE06 band edges of the host in our DFT code (2 atoms): 6 s on 16 vCPUs (AMD EPYC).", "DD-RSH-CAM single point, with a search for lower states, in our DFT code (54 atoms): 393 s on 8 vCPUs (AMD EPYC).", "DD-RSH-CAM relaxation, with a search for lower states, in our DFT code, 3 runs (54 to 55 atoms): 129 to 928 s each on 8 vCPUs (AMD EPYC, Intel Xeon).", "DD-RSH-CAM band edges of the host in our DFT code (2 atoms): 6 s on 16 vCPUs (AMD EPYC).", "HSE06 single point of a reference in our DFT code (1 atoms): 14 s on 8 vCPUs (AMD EPYC).", "r²SCAN+rVV10 single point, with a search for lower states, in our DFT code, 2 runs (54 to 55 atoms): 60 to 133 s each on 8 vCPUs (AMD EPYC, Intel Xeon).", "r²SCAN+rVV10 single point of a reference in our DFT code (1 atoms): 5 s on 8 vCPUs (Intel Xeon)."]}